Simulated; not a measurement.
{"formula": "Ba2GaWO6", "space_group": "R-3m", "property": "effective masses", "method": {"name": "r²SCAN+U without spin–orbit coupling or phonons, as the bare bands' conductivity masses, averaged over each edge's carriers at 300 K", "program": "The DFT code and BoltzTraP2 26.3.1"}, "notes": ["A carrier's mass is the harmonic mean over directions.", "The distance to the next band is the least at one k-point, among the states within 0.1 eV of the edge.", "A density-of-states mass is that of one band with both spins which would hold as many carriers.", "Spin–orbit coupling on its heavy atoms can change the masses markedly.", "The moments are held in their order, which a real crystal may have lost at 300 K. Another order, even of nearly the same energy, can halve or double a heavy mass.", "Values are capped at 50 mₑ. A heavier mass is only rough, and the interpolation's noise can make it far too light.", "These masses can depend strongly on the U, and with the same U two codes differed by a quarter in one of our tests. Real carriers in such a crystal may hop as small polarons, which are left out.", "Coordinates of k are in the reciprocal axes of the conventional cell.", "The remaining notes are on the crystal's structure and ground state.", "The gap in r²SCAN+U may be too narrow, but a U on Mo or W can also open a gap in a crystal that is really a metal.", "The magnetic orders were compared without spin–orbit coupling, which is strong on W, and can change which is lowest.", "r²SCAN+U can choose the wrong magnetic order, or give one to a crystal that really has none.", "A U can give moments to a compound with one d electron that really has none, as it does the metal SrVO₃, and VO₂, whose ions really pair."], "caution": "Some of these results are doubtful; see the notes after them.", "structure": {"cell": {"a": 5.806, "c": 28.214}, "sites": [["Ba", "6c", 0, 0, 0.1278], ["Ba", "6c", 0, 0, 0.2832], ["Ga", "6c", 0, 0, 0.405], ["W", "3a", 0, 0, 0], ["W", "3b", 0, 0, 0.5], ["O", "18h", 0.1534, 0.8466, 0.4565], ["O", "18h", 0.1647, 0.8353, 0.0388]], "relaxed_in": "r²SCAN+U (U = 3 eV on W)", "starting_structure": "a calculated one from the Alexandria database"}, "values": {"electron_mass_mₑ": 11, "electron_masses_by_direction_mₑ": {"in the ab plane": 7.4, "along c": "over 50"}, "electron_density_of_states_mass_mₑ": 14, "effective_density_of_conduction_states_at_300_K_per_cm3": 1.3e+21, "conduction_bottom_at": "zone-boundary point k = (0, 0.5, 1)", "distance_to_the_next_conduction_band_of_its_spin_eV": 0.0, "distance_to_the_conduction_bottom_of_the_other_spin_eV": 0.4, "hole_mass_mₑ": 4.2, "hole_masses_by_direction_mₑ": {"in the ab plane": 6.9, "along c": 2.3}, "hole_density_of_states_mass_mₑ": 7.6, "effective_density_of_valence_states_at_300_K_per_cm3": 5.3e+20, "valence_top_at": "near k = (0.25, 0.25, 0)", "distance_to_the_next_valence_band_of_its_spin_eV": 0.19, "distance_to_the_valence_top_of_the_other_spin_eV": 2.43}, "ground_state": {"method": "r²SCAN+U", "program": "dft", "energy_above_hull_meV_per_atom": 86, "magnetic_order": "ferromagnetic"}, "notes_on_the_results": {"notes": ["Electrons, whose edge lies at the zone-boundary point k = (0, 0.5, 1): 7.40 mₑ in the ab plane and 67 along c, with a harmonic mean of 10.5. Their density-of-states mass, that of one band with both spins which would hold as many carriers as all their valleys do, is 13.7 mₑ. At the edge's own wavevector, the next band of its spin lies 0.25 eV higher. Among the states within 0.1 eV of the edge, that vertical distance falls to zero. The other spin's edge lies about 0.40 eV higher.", "The valence band comes within 0.02 eV of its top at a point near k = (0.4, 0.19, 0.5) too.", "HSE06 puts the conduction bottom at zone-boundary point k = (0, 0, 1.5), so the electrons' masses may differ from these.", "HSE06 puts the valence top near k = (0.4, 0.19, 0.5), so the holes' masses may differ from these.", "The remaining notes are on the crystal's structure and ground state.", "The lowest calculated mixture of competing phases rests on the fitted energy of W, with which that metal's compounds are usually off by 0.1 eV for each of its atoms, and seldom by over 0.3. Alloys and other metal-rich compounds of W are left out in r²SCAN+U, and one of them might lower the mixture."], "on_the_method": {"known_error": "We have no test on magnets or on bands as narrow as its electrons' and holes', whose masses depend strongly on the functional and the U, and whose real carriers often hop as small polarons."}}, "run_times": {"this_property": ["r²SCAN+U single point with band energies, 6 runs (20 atoms, 200 k-points, spin-polarised): from 11 s (bands at 1 k-point) to 70 s (bands at 320 k-points) on 16 vCPUs (AMD EPYC), summing to 3.8 min.", "BoltzTraP2, band interpolation and Boltzmann transport (20 atoms, 8 bands, 285 irreducible k-points): 7 s on 4 vCPUs (AMD EPYC).", "Together these used 62 vCPU-minutes."]}}